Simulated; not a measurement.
{"formula": "Rb2Te2", "space_group": "P-62m", "property": "dielectric response", "method": {"name": "r²SCAN perturbation theory for the field, and r²SCAN+rVV10 finite displacements for the vibrations, at 0 K", "program": "dft", "known_error": "In our tests against measurements, in r²SCAN, electronic permittivities of main-group and closed-shell compounds were typically 4% too high (65 crystals), and static ones under 20 were 4% off (85, mostly measured at room temperature)."}, "notes": ["In our tests on crystals that have gaps under 1.5 eV and no Pb or Bi, the electronic permittivity was up to 40% off.", "The indices and the reflectance, at normal incidence, hold well below the gap and above the vibrations, and the polarisability is by Clausius and Mossotti's relation. A single permittivity is a mean over directions, and the single index and the reflectance follow from the mean electronic permittivity. The principal indices are listed lowest first, and the birefringence is their spread.", "Tensors have x along a and y in the plane of a and b, and a Born tensor is that of the atom at its site's listed position, with a row for each direction of the field. An element's sites are numbered in the structure's order.", "The listed frequencies are harmonic, at Γ and transverse, with each degenerate set given once. Stability away from Γ wasn't calculated.", "The static permittivity is for a cell that keeps its shape, so it leaves out any part from a piezoelectric strain.", "The values leave out spin–orbit coupling.", "The remaining notes are on the crystal's structure and ground state.", "A real form can lie above another if it is made at high pressure or temperature. DFT can also misrank two forms, as r²SCAN puts rutile above anatase, and hcp Co above bcc.", "Without spin–orbit coupling, a narrow gap in r²SCAN+rVV10 of a compound of Sb, Te, Hg or Tl can be too wide as well as too narrow.", "With spin–orbit coupling a gap in r²SCAN+rVV10 is usually too narrow, so it needn't be nearer the real one than the gap without."], "caution": "Some of these results are doubtful; see the notes after them.", "values": {"static_permittivity": 5.84, "electronic_permittivity": 4.0, "ionic_permittivity": 1.84, "refractive_index": 2.0, "principal_refractive_indices": [1.766, 1.766, 2.401], "birefringence": 0.635, "reflectance_below_the_gap": 0.111, "electronic_polarisability_Å3_per_formula_unit": 22.3, "static_permittivity_tensor": [[4.65, 0, 0], [0, 4.65, 0], [0, 0, 8.23]], "electronic_permittivity_tensor": [[3.12, 0, 0], [0, 3.12, 0], [0, 0, 5.76]], "born_charges_e": [{"site": "Rb1", "mean": 1.03, "tensor": [[1.11, 0, 0], [0, 1.1, 0], [0, 0, 0.89]]}, {"site": "Rb2", "mean": 1.11, "tensor": [[1.11, 0, 0], [0, 1.12, 0], [0, 0, 1.11]]}, {"site": "Te1", "mean": -1.07, "tensor": [[-1.11, 0, 0], [0, -1.11, 0], [0, 0, -0.99]]}, {"site": "Te2", "mean": -1.07, "tensor": [[-1.11, 0.01, 0], [-0.01, -1.11, 0], [0, 0, -1.0]]}], "infrared_active_frequencies_cm-1": [41, 48, 51, 65, 73, 75, 83, 92, 94], "permittivity_that_each_adds": [0.0, 0.0, 0.0, 0.81, 0.0, 0.11, 0.01, 0.21, 0.68], "other_optical_frequencies_cm-1": [27, 35, 40, 43, 67, 68, 68, 72, 90, 90, 170, 170, 176], "highest_polar_longitudinal_frequency_cm-1": 112}, "structure": {"cell": {"a": 9.911, "c": 6.579}, "sites": [["Rb", "3f", 0.3192, 0, 0], ["Rb", "3g", 0.6531, 0, 0.5], ["Te", "2e", 0, 0, 0.2876], ["Te", "4h", "1/3", "2/3", 0.2135]], "relaxed_in": "r²SCAN+rVV10", "starting_structure": "a calculated one from the Materials Project"}, "ground_state": {"method": "r²SCAN+rVV10", "program": "dft", "energy_above_hull_meV_per_atom": 31, "magnetic_order": "none"}, "notes_on_the_results": {"notes": ["The least direct gap is only 1.23 eV in r²SCAN+rVV10, whose gaps are usually too narrow, so the electronic permittivity and the figures that grow with it may be too large. In our tests r²SCAN's ε∞ was 7% above measurement in GaAs, but 29% in Cu₂O, whose band edge has d states.", "Of the 1.84 that the ions add to the mean permittivity, 0.81 comes from the vibration at 65 cm⁻¹ (kinetic energy 61% Rb and 39% Te), 0.68 from that at 94 cm⁻¹ (65% Rb and 35% Te) and 0.21 from that at 92 cm⁻¹ (68% Rb and 32% Te). The polar vibrations' mean frequency, weighted by what each adds and taken over inverse squares, is 76 cm⁻¹.", "The lowest optical vibration's kinetic energy is 68% Te and 32% Rb, and the highest one's 99% Te.", "The remaining notes are on the crystal's structure and ground state.", "The crystal lies 31 meV per atom above another structure of this formula, one from the Materials Project in space group Pbam."]}, "run_times": {"this_property": ["r²SCAN+rVV10 finite-difference Γ-point phonons with their ground state (12 atoms, 80 k-points): 6.8 min on 4 vCPUs (Intel Xeon Platinum 8488C).", "r²SCAN DFPT permittivity and Born charges with their ground state (12 atoms, 80 k-points, 175-point k-mesh for the density and further k-points of its own for the field's response): 5.7 min on 4 vCPUs (Intel Xeon 6975P-C).", "Together these used 50 vCPU-minutes."]}}